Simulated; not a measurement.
{"formula": "CrFeP", "space_group": "Pnma", "property": "electric field gradients and quadrupole couplings", "method": {"name": "r²SCAN", "program": "dft", "known_error": "In our tests on 74 crystals, none a known magnet or with a U, 83 quadrupole couplings lay typically 10% from the measured ones, but small ones can be far off, and in four salts with nearly degenerate d orbitals Fe's Mössbauer splittings were mostly 1.6 to 3 times too large."}, "notes": ["The gradients are for atoms at rest. Vzz is the tensor's principal value of largest size. A coupling is the size of eQVzz/h, for the isotope's tabulated quadrupole moment Q (Stone, IAEA, INDC(NDS)-0833, 2021).", "The gradients are those of the magnetic state, whose order, uneven filling of the orbitals or slight distortion can give a site a gradient or an asymmetry that the structure's symmetry forbids. Where it makes a site's atoms differ, the largest is given. An NQR line leaves out the hyperfine field of that order, which would split it.", "The remaining notes are on the crystal's structure and ground state.", "r²SCAN's large moments can open a gap in a chalcogenide or pnictide of Fe, Co or Ni that is really a metal, as FeSe is, though a real gap may also be over twice as wide.", "r²SCAN can choose the wrong magnetic order, or give one to a crystal that really has none."], "caution": "Some of these results are doubtful; see the notes after them.", "values": {"sites": {"Cr": {"Vzz_1e21_V_per_m2": -1.36, "asymmetry": 0.94, "Vzz_axis": "at 21° to its shortest bond (to P)", "isotope": "53Cr", "quadrupole_coupling_size_MHz": 4.92, "highest_NQR_line_MHz": 2.8}, "Fe": {"Vzz_1e21_V_per_m2": -0.99, "asymmetry": 0.57}, "P": {"Vzz_1e21_V_per_m2": 2.13, "asymmetry": 0.97}}}, "structure": {"cell": {"a": 5.854, "b": 3.576, "c": 6.566}, "sites": [["Cr", "4c", 0.0211, 0.25, 0.175], ["Fe", "4c", 0.1443, 0.25, 0.563], ["P", "4c", 0.2752, 0.25, 0.876]], "relaxed_in": "r²SCAN", "starting_structure": "a measured one from the Crystallography Open Database"}, "ground_state": {"method": "r²SCAN", "program": "dft", "energy_above_hull_meV_per_atom": 0, "magnetic_order": "antiferromagnetic"}, "notes_on_the_results": {"notes": ["By Löwdin's projections, Cr's d orbitals hold 5.13 electrons, and dxy + dx²−y² − (dxz + dyz)/2 − dz² is +0.01, with z along the axis of Vzz. These counts move charge from anions to cations, so they compare only between sites with like neighbours, and to about 0.03 electron. A positive imbalance makes Vzz more positive, but uneven p orbitals, which aren't counted, often outweigh it.", "Where the asymmetry is near 1, Vzz's sign and axis say little."]}, "run_times": {"this_property": ["r²SCAN single point with electric field gradients (12 atoms, 280 k-points, spin-polarised): 1.8 min on 4 vCPUs (AMD EPYC).", "r²SCAN single point (12 atoms, 280 k-points, spin-polarised): 2.6 min on 4 vCPUs (AMD EPYC).", "Together these used 18 vCPU-minutes."]}}